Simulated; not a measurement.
{"formula": "LaY2Co2", "space_group": "C2/c", "property": "Bader charges", "method": {"name": "r²SCAN, with Bader's analysis of the density", "program": "our DFT code", "known_error": "In our tests on over 100 crystals, our DFT code's and VASP's mean charges of an element differed by 0.01 e in the median, and by about 0.3 e at most, in perchlorates, where our DFT code's match a calculation with all the electrons."}, "notes": ["A Bader charge is not an oxidation state: in a salt it's usually smaller, and in an alloy it also counts how the atoms share the space.", "Our own script averages the atoms' charges, and gives any maximum of the density on a bond between two like atoms of a non-metal or metalloid to those atoms.", "Electrons between the atoms, as in an electride, count as an atom's unless the density has a maximum there.", "The remaining notes are on the crystal's structure and ground state.", "r²SCAN puts the magnetic metals Cr, Fe and Co too low in energy beside many of their compounds, so one that has been made can seem unstable, most of all where that element is among its competing phases.", "r²SCAN can give a metal moments that are too large, or that the real one lacks, and can choose the wrong order."], "structure": {"cell": {"a": 11.236, "b": 5.883, "c": 7.33, "beta": 100.43}, "sites": [["La", "4e", 0, 0.0864, 0.25], ["Y", "8f", 0.1625, 0.3889, 0.6529], ["Co", "8f", 0.1706, 0.1461, 0.0184]], "relaxed_in": "r²SCAN", "starting_structure": "a calculated one from the Alexandria database"}, "values": {"mean_charges_e": {"La": 0.63, "Y": 1.37, "Co": -1.69}, "mean_basin_volumes_Å3": {"La": 27.2, "Y": 19.6, "Co": 26.3}}, "ground_state": {"method": "r²SCAN", "program": "our DFT code", "energy_above_hull_meV_per_atom": 113, "magnetic_order": "antiferromagnetic"}, "run_times": {"this_property": ["Our DFT code, r²SCAN single point with Bader charges (10 atoms, 480 k-points, spin-polarised): 2.6 min on 16 vCPUs (AMD EPYC)."]}}